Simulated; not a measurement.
{"formula": "C6H5N3O3", "space_group": "P2_1/c", "property": "electric field gradients and quadrupole couplings", "method": {"name": "r²SCAN+rVV10", "program": "dft", "known_error": "In our tests on 74 crystals, 83 quadrupole couplings of various elements lay typically 10% from the measured ones, and within 25% four times in five, though small ones can be far off."}, "notes": ["The gradients are for atoms at rest. Vzz is the tensor's principal value of largest size. A coupling is the size of eQVzz/h, for the isotope's tabulated quadrupole moment Q (Stone, IAEA, INDC(NDS)-0833, 2021). A site's number counts its element's sites in the structure's order.", "Our tests had no ²H, and no ¹⁴N in a molecule. Where water or a CH₃, NH₃ or NH₄ group turns, a measured coupling is an average, and can be far smaller.", "The remaining notes are on the crystal's structure and ground state.", "In a crystal of molecules, the gap in r²SCAN+rVV10 was typically 35 to 45% narrower than by G₀W₀ in our tests."], "caution": "Some of these results are doubtful; see the notes after them.", "values": {"sites": {"C1": {"Vzz_1e21_V_per_m2": 3.37, "asymmetry": 0.39}, "C2": {"Vzz_1e21_V_per_m2": -3.52, "asymmetry": 0.86}, "C3": {"Vzz_1e21_V_per_m2": -3.52, "asymmetry": 0.09}, "C4": {"Vzz_1e21_V_per_m2": -2.63, "asymmetry": 0.8}, "C5": {"Vzz_1e21_V_per_m2": 3.5, "asymmetry": 0.46}, "C6": {"Vzz_1e21_V_per_m2": -3.39, "asymmetry": 0.9}, "H1": {"Vzz_1e21_V_per_m2": 2.68, "asymmetry": 0.06, "isotope": "2H", "quadrupole_coupling_size_MHz": 0.185, "highest_NQR_line_MHz": 0.142}, "H2": {"Vzz_1e21_V_per_m2": 2.74, "asymmetry": 0.05, "isotope": "2H", "quadrupole_coupling_size_MHz": 0.189, "highest_NQR_line_MHz": 0.144}, "H3": {"Vzz_1e21_V_per_m2": 1.69, "asymmetry": 0.18, "isotope": "2H", "quadrupole_coupling_size_MHz": 0.117, "highest_NQR_line_MHz": 0.093}, "H4": {"Vzz_1e21_V_per_m2": 2.74, "asymmetry": 0.07, "isotope": "2H", "quadrupole_coupling_size_MHz": 0.189, "highest_NQR_line_MHz": 0.145}, "H5": {"Vzz_1e21_V_per_m2": 2.62, "asymmetry": 0.06, "isotope": "2H", "quadrupole_coupling_size_MHz": 0.181, "highest_NQR_line_MHz": 0.139}, "O1": {"Vzz_1e21_V_per_m2": 21.9, "asymmetry": 0.58, "isotope": "17O", "quadrupole_coupling_size_MHz": 13.6, "highest_NQR_line_MHz": 3.85}, "O2": {"Vzz_1e21_V_per_m2": 21.1, "asymmetry": 0.94, "isotope": "17O", "quadrupole_coupling_size_MHz": 13.1, "highest_NQR_line_MHz": 3.49}, "O3": {"Vzz_1e21_V_per_m2": 21.0, "asymmetry": 0.96, "isotope": "17O", "quadrupole_coupling_size_MHz": 13.0, "highest_NQR_line_MHz": 3.47}, "N1": {"Vzz_1e21_V_per_m2": -8.27, "asymmetry": 0.08, "Vzz_axis": "towards a neighbouring C", "isotope": "14N", "quadrupole_coupling_size_MHz": 4.09, "highest_NQR_line_MHz": 3.15}, "N2": {"Vzz_1e21_V_per_m2": -2.64, "asymmetry": 0.57, "Vzz_axis": "towards a neighbouring H", "isotope": "14N", "quadrupole_coupling_size_MHz": 1.3, "highest_NQR_line_MHz": 1.16}, "N3": {"Vzz_1e21_V_per_m2": 0.56, "asymmetry": 0.16, "Vzz_axis": "towards a neighbouring O", "isotope": "14N", "quadrupole_coupling_size_MHz": 0.276, "highest_NQR_line_MHz": 0.218}}}, "structure": {"cell": {"a": 6.131, "b": 13.152, "c": 8.823, "beta": 104.99}, "sites": [["C", "4e", 0.0723, 0.2015, 0.4017], ["C", "4e", 0.089, 0.1959, 0.8753], ["C", "4e", 0.2288, 0.0302, 0.3918], ["C", "4e", 0.2329, 0.1371, 0.3649], ["C", "4e", 0.403, 0.1762, 0.3027], ["C", "4e", 0.4103, 0.2202, 0.7803], ["H", "4e", 0.0278, 0.64, 0.6015], ["H", "4e", 0.0613, 0.6725, 0.0508], ["H", "4e", 0.2614, 0.0798, 0.8044], ["H", "4e", 0.4618, 0.6836, 0.7653], ["H", "4e", 0.4706, 0.6271, 0.2244], ["O", "4e", 0.2381, 0.5385, 0.2882], ["O", "4e", 0.2716, 0.5271, 0.5397], ["O", "4e", 0.268, 0.6751, 0.429], ["N", "4e", 0.2338, 0.5565, 0.9138], ["N", "4e", 0.2551, 0.1603, 0.8168], ["N", "4e", 0.2601, 0.5807, 0.4217]], "relaxed_in": "r²SCAN+rVV10", "starting_structure": "a measured one from the Crystallography Open Database"}, "ground_state": {"method": "r²SCAN+rVV10", "program": "dft", "energy_above_hull_meV_per_atom": 482, "magnetic_order": "none"}, "notes_on_the_results": {"notes": ["By Löwdin's projections, N1's p orbital along the axis of Vzz holds 1.49 electrons, and the two across it 1.10 each on average; N2's p orbital along the axis of Vzz holds 1.37 electrons, and the two across it 1.26 each on average; N3's p orbital along the axis of Vzz holds 0.99 electrons, and the two across it 1.07 each on average. These counts move charge from anions to cations, so they compare only between sites with like neighbours, and to about 0.03 electron. In our tests such counts followed large changes of a gradient, but not always those of about 10%.", "Where the asymmetry is near 1, Vzz's sign and axis say little.", "The remaining notes are on the crystal's structure and ground state.", "Its volume ends 8% smaller than in the measured structure from which it began. The calculation leaves out thermal and zero-point expansion."]}, "run_times": {"this_property": ["r²SCAN+rVV10 single point with electric field gradients (68 atoms, 72 k-points): 37 s on 16 vCPUs (Intel Xeon).", "r²SCAN+rVV10 single point (68 atoms, 72 k-points): 36 s on 16 vCPUs (AMD EPYC).", "Together these used 19 vCPU-minutes."]}}